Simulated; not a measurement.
{"formula": "C7H16NPSi", "space_group": "P2_1/m", "property": "spin–orbit splittings at the band edges", "method": {"name": "r²SCAN with spin–orbit coupling", "program": "dft", "known_error": "In our tests on 11 semiconductors with no atom heavier than tellurium, r²SCAN's split-off energies were typically 5% under the measured ones (in Carrier and Wei, arXiv:cond-mat/0403409), while its gaps are usually too narrow, and its spin splittings have had only one test against measurement (Sakano et al., arXiv:1205.3005)."}, "notes": ["The bands, and so the gap, were made self-consistent with spin–orbit coupling, with no atom moved.", "The crystal has an inversion, which with time reversal keeps every level twofold, so no band's spins are split.", "Coordinates of k are in the reciprocal axes of the conventional cell.", "The remaining notes are on the crystal's structure and ground state.", "In a crystal of molecules, the gap in r²SCAN+rVV10 was typically 35 to 45% narrower than by G₀W₀ in our tests."], "structure": {"cell": {"a": 7.105, "b": 9.715, "c": 7.958, "beta": 112.09}, "sites": [["N", "2e", 0.051, 0.25, 0.0957], ["H", "2e", 0.3664, 0.25, 0.1992], ["H", "2e", 0.796, 0.25, 0.4496], ["H", "4f", 0.1246, -0.0011, 0.3714], ["H", "4f", 0.1387, 0.1165, 0.8321], ["H", "4f", 0.2285, 0.0904, 0.5787], ["H", "4f", 0.2837, 0.6588, 0.7582], ["H", "4f", 0.2549, 0.0277, 0.0406], ["H", "4f", 0.3561, 0.0881, 0.4276], ["H", "4f", 0.4064, 0.1192, 0.9438], ["Si", "2e", 0.0642, 0.25, 0.3244], ["C", "2e", 0.2466, 0.25, 0.0638], ["C", "2e", 0.7982, 0.25, 0.3128], ["C", "2e", 0.8814, 0.25, 0.9538], ["C", "4f", 0.2056, 0.0923, 0.435], ["C", "4f", 0.263, 0.1198, 0.9648], ["P", "2e", 0.6801, 0.25, 0.7804]], "relaxed_in": "r²SCAN+rVV10", "starting_structure": "a measured one from the Crystallography Open Database"}, "values": {"r²SCAN_gap_without_the_coupling_eV": 3.01, "r²SCAN_gap_with_the_coupling_eV": 3.01, "valence_top_at": "Γ", "conduction_bottom_at": "near k = (0.46, 0, −0.08)", "valence_spin_splitting_meV": 0, "valence_spin_splitting_coefficient_α_eV_Å": 0, "conduction_spin_splitting_meV": 0, "conduction_spin_splitting_coefficient_α_eV_Å": 0}, "ground_state": {"method": "r²SCAN+rVV10", "program": "dft", "energy_above_hull_meV_per_atom": 166, "magnetic_order": "none"}, "notes_on_the_results": {"notes": ["Without the coupling, neither edge is a threefold level that lies clear of the other bands, so no split-off energy is given.", "The remaining notes are on the crystal's structure and ground state.", "Its volume ends 7% smaller than in the measured structure from which it began. The calculation leaves out thermal and zero-point expansion."]}, "run_times": {"this_property": ["r²SCAN single point, 2 runs (52 atoms): 6 s (20 k-points) and 12 s (90 k-points) on 16 vCPUs (AMD EPYC).", "r²SCAN single point with band energies, 3 runs (52 atoms, 20 k-points): from 6 s (bands at 27 k-points) to 19 s (bands at 71 k-points) on 16 vCPUs (AMD EPYC), summing to 35 s.", "r²SCAN+SOC single point with band energies (52 atoms, 20 k-points, with a search for the band edges over many further k-points): 21 s on 16 vCPUs (Intel Xeon).", "Together these used 20 vCPU-minutes."]}}